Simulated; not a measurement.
{"formula": "BeCN2", "space_group": "I-42d", "property": "point defect", "of": {"defect": "N vacancy"}, "method": {"name": "r²SCAN supercell at one k-point, searched from several starting structures in PBEsol, corrected for its size, and set against HSE06's band edges", "program": "VASP 6.6.1, with our DFT code for the band edges and the permittivity, and pydefect 0.10.1 for the correction", "known_error": "Seven anion vacancies' levels were 0.6 eV from measured ones on average; formation energies were 0.5 eV off for Schottky and Frenkel pairs, nearly all in halides, and a like calculation of neutral oxygen vacancies was 0.8 eV off."}, "notes": ["Charges from +3 to −3 were calculated, in a supercell of 128 atoms whose images lie 10.9 Å apart. There, at one mean-value k-point, away from Γ, VASP relaxed 13 defect structures with PBEsol, and then, with r²SCAN, the best at each charge that the defect held. A relaxation stops, often at its first step in the second functional, once it is predicted to gain under 4 meV more in the first or 8 meV in the second, and that gain is counted. One that runs out of steps may have up to 50 meV left. The size correction (after Kumagai and Oba) uses a static permittivity of 5.3 to 9.0 by axis.", "The remaining notes are on the crystal's structure and ground state.", "The gap in r²SCAN is typically 20 to 30% too narrow, by our tests."], "caution": "Some of these results are doubtful; see the notes after them.", "values": {"host_band_gap_eV": 5.8, "stable_charges": [1, 0], "further_charges_may_be_stable": true, "transition_levels": [{"charges": "+1/0", "above_valence_band_eV": 4.05, "below_conduction_band_eV": 1.75}], "formation_energy_with_fermi_level_at_valence_band_top_eV": {"+1": -0.23, "0": 3.83}, "formation_energy_with_fermi_level_in_mid_gap_eV": 2.68, "growth_for_these_energies": {"chemical_potentials_from_elements_at_0_K_eV": {"N": -0.08}, "in_equilibrium_with": ["elemental C", "solid Be₃N₂ from the Materials Project"]}, "unpaired_electrons": {"+1": 0, "0": 1}, "capture_of_a_carrier": {"charge_before": 0, "captures": "hole", "zero_phonon_line_eV": 4.05, "relaxation_energy_eV": 1.88, "mean_phonon_energy_meV": 104, "huang_rhys_factor": null, "classical_barrier_to_nonradiative_capture_eV": 0.63, "emission_peak_if_radiative_eV": 2.17, "emission_width_at_300_K_eV": 1.06}}, "structure": {"cell": {"a": 7.723, "c": 5.052}, "sites": [["Be", "8d", 0.0525, 0.25, 0.125], ["C", "8d", 0.5625, 0.25, 0.125], ["N", "16e", 0.0708, 0.6977, 0.3977]], "relaxed_in": "r²SCAN", "starting_structure": "a guess, made by putting other elements into another crystal's structure, and relaxing or resizing it with learned potentials"}, "ground_state": {"method": "r²SCAN", "program": "our DFT code", "energy_above_hull_meV_per_atom": 61, "magnetic_order": "none"}, "notes_on_the_results": {"notes": ["Aligned by the mean electrostatic potential, HSE06's valence-band top lies 0.56 eV below r²SCAN's, and its conduction-band bottom 0.34 eV above r²SCAN's, whose gap is 4.90 eV with the supercell's settings. Unless it is said below, a deep level stays put while those edges move, so its depth changes by that edge's shift.", "At a charge of +1, its nearest C (at first 1.22 Å away) moves about 0.15 Å inwards. At a charge of 0, with one unpaired electron and 64% of the atoms' spin on one N and one C, its nearest C (at first 1.22 Å away) moves about 0.55 Å inwards. At a charge of −2, with one unpaired electron and 67% of the atoms' spin on one N and one C, its nearest C (at first 1.22 Å away) moves about 0.25 Å inwards. At a charge of −3, its nearest C (at first 1.22 Å away) moves about 0.3 Å inwards.", "By these energies the crystal can't form from N₂ at 1000 K and 1 bar (−1.03 eV for N), so the growth that needs the least of that gas is taken, whether or not it is the best.", "At a charge of 0 the defect can capture a hole from the valence-band top, which frees 4.05 eV. The atoms then move, by 5.0 amu^½ Å in mass-weighted distance, and give 1.88 eV to phonons, so the emission peaks at 2.17 eV. Of that relaxation, 0.30 eV is the correction for the cell's size, mostly for the ions' polarisation beyond it. The motion and its forces are only those within the cell. By the forces that set off that motion, the phonons' mean energy is 104 meV, and so the Huang–Rhys factor is 18. That makes the band 1.04 eV wide at half its height in the cold, and 1.06 eV at 300 K. The two states' parabolas cross 0.63 eV up, which is the classical barrier to capture without light. Any error in HSE06's gap passes into these energies. Stiff modes rule the phonons' mean energy, and far softer ones the atoms' motion, so that Huang–Rhys factor can't be trusted. The hole is taken from its band's edge, though by this method it first traps itself in this crystal, by 0.51 eV, which would lower the zero-phonon line by as much. In our tests in GaN, this method's emission peaks were 0.15 to 0.9 eV too low.", "At a charge of −2, but for the move of the conduction-band bottom to HSE06's, electrons are bound hardly more deeply than in the perfect crystal, if at all, and may lie on the host. So that charge isn't counted. Whether a charge more negative than 0 is stable isn't known, since that turns on an energy that this method can't give.", "These numbers aren't settled, and are only for information. With the Fermi level at the valence-band top, the formation energy came out at 8.16 eV at a charge of −1, 12.47 eV at −2 and 17.85 eV at −3. Counted from the valence-band top, the runs put the level (0/−2) at 4.32 eV and the level (−2/−3) at 5.38 eV.", "With the Fermi level less than 0.23 eV above the valence-band top its energy is below zero, so it would form until it had pushed the Fermi level back.", "HSE06 often makes so wide a gap too narrow, by a few tenths of an eV or, in the widest, by over 2 eV, so levels may lie further from one edge or both than is given, and one just inside the true gap may be missed. The edges' error also passes into the formation energies of charged states, and of those with a shallow or localised carrier.", "The remaining notes are on the crystal's structure and ground state.", "The crystal lies 61 meV per atom above another structure of this formula, one from our own calculations in space group Cmc2_1."]}, "run_times": {"this_property": ["Our DFT code, r²SCAN single point (16 atoms, 81 k-points): 6 s on 4 vCPUs (AMD EPYC).", "Our DFT code, HSE06 single point with band energies (16 atoms, 45 k-points, bands at 3 k-points): 34 s on 16 vCPUs (AMD EPYC).", "Our DFT code, r²SCAN single point with band energies (16 atoms, 6×6×6 k-mesh, bands at 4 k-points): 9 s on 4 vCPUs (AMD EPYC).", "Our DFT code, r²SCAN DFPT Γ-point phonons, permittivity and Born charges with their ground state (16 atoms, 81 k-points, further k-points of its own for the field's response): 21 s on 16 vCPUs (AMD EPYC).", "pydefect, finite-size charge corrections, 16 runs: 2 to 3 s each on 4 vCPUs, summing to 39 s.", "Its runs, timed or not, include those on the perfect crystal, and any on an element, but not those behind its hull of competing phases."]}}